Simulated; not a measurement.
{"formula": "CdAl2S4", "space_group": "I-4", "property": "electric field gradients and quadrupole couplings", "method": {"name": "r²SCAN", "program": "dft", "known_error": "In our tests on 74 crystals, 83 quadrupole couplings of various elements lay typically 10% from the measured ones, and within 25% four times in five, though small ones can be far off."}, "notes": ["The gradients are for atoms at rest. Vzz is the tensor's principal value of largest size. A coupling is the size of eQVzz/h, for the isotope's tabulated quadrupole moment Q (Stone, IAEA, INDC(NDS)-0833, 2021). A site's number counts its element's sites in the structure's order.", "The remaining notes are on the crystal's structure and ground state.", "The gap in r²SCAN is typically 20 to 30% too narrow, by our tests."], "structure": {"cell": {"a": 5.597, "c": 10.163}, "sites": [["Cd", "2a", 0, 0, 0], ["Al", "2b", 0, 0, 0.5], ["Al", "2c", 0, 0.5, 0.25], ["S", "8g", 0.2361, 0.2202, 0.6339]], "relaxed_in": "r²SCAN", "starting_structure": "a measured one from the Crystallography Open Database"}, "values": {"sites": {"Cd": {"Vzz_1e21_V_per_m2": 4.83, "asymmetry": 0.0}, "Al1": {"Vzz_1e21_V_per_m2": -0.25, "asymmetry": 0.0, "Vzz_axis": "along c", "isotope": "27Al", "quadrupole_coupling_size_MHz": 0.887, "highest_NQR_line_MHz": 0.266}, "Al2": {"Vzz_1e21_V_per_m2": 0.29, "asymmetry": 0.0, "Vzz_axis": "along c", "isotope": "27Al", "quadrupole_coupling_size_MHz": 1.05, "highest_NQR_line_MHz": 0.314}, "S": {"Vzz_1e21_V_per_m2": -6.98, "asymmetry": 0.28, "isotope": "33S", "quadrupole_coupling_size_MHz": 11.7, "highest_NQR_line_MHz": 5.93}}}, "ground_state": {"method": "r²SCAN", "program": "dft", "energy_above_hull_meV_per_atom": 0, "magnetic_order": "none"}, "notes_on_the_results": {"notes": ["By Löwdin's projections, Al1's p orbital along the axis of Vzz holds 0.52 electrons, and the two across it 0.54 each on average; Al2's p orbital along the axis of Vzz holds 0.55 electrons, and the two across it 0.54 each on average. These counts move charge from anions to cations, so they compare only between sites with like neighbours, and to about 0.03 electron. In our tests an imbalance of under 0.2 electron followed the gradient poorly.", "The remaining notes are on the crystal's structure and ground state.", "An estimate puts this formula's other structure higher. It rests on a stored DFT result in the DFT code's r²SCAN+rVV10, shifted by a fit to the scale of the DFT code's r²SCAN. Only the shift depends on a structure that a learned potential relaxed."]}, "run_times": {"this_property": ["r²SCAN single point with electric field gradients (7 atoms, 245 k-points): 9 s on 4 vCPUs (AMD EPYC).", "r²SCAN single point (7 atoms, 245 k-points): 11 s on 4 vCPUs (AMD EPYC).", "Together these used 80 vCPU-seconds."]}}